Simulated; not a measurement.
{"formula": "Tl6SBr4", "space_group": "P4/mnc", "property": "lattice thermal conductivity", "of": {"temperature_K": 300}, "method": {"name": "the phonons' Boltzmann equation with three-phonon, four-phonon and isotope scattering, and wave-like tunnelling between branches, on forces from r²SCAN+rVV10", "program": "The DFT code, phono3py 4.13 and FourPhonon 1.3, with our own scripts for the force constants", "known_error": "In our tests near 300 K, some in PBEsol, crystals that were too anharmonic for this method or had imaginary modes came out at 0.3 to 4 times the measured value."}, "notes": ["The crystal is taken as perfectly ordered, and any mixing of its elements on one kind of site, as in a solid solution, would usually lower the conductivity, and greatly if their masses differ widely.", "An element's sites are numbered in the order in which the structure lists them.", "Wavevectors q are in the reciprocal axes of the conventional cell.", "The vibrations are calculated without spin–orbit coupling, which can shift them with such heavy atoms.", "The remaining notes are on the crystal's structure and ground state.", "Without spin–orbit coupling, the gap in r²SCAN+rVV10 of a halide of Tl or Pb is typically about 10% too narrow.", "With spin–orbit coupling a gap in r²SCAN+rVV10 is usually too narrow, so it needn't be nearer the real one than the gap without."], "caution": "Some of these results are doubtful; see the notes after them.", "structure": {"cell": {"a": 8.625, "c": 9.327}, "sites": [["Tl", "4e", 0, 0, 0.3053], ["Tl", "8h", 0.1152, 0.3219, 0], ["S", "2a", 0, 0, 0], ["Br", "8g", 0.1628, 0.6628, 0.25]], "relaxed_in": "r²SCAN+rVV10", "starting_structure": "a calculated one from the Materials Project"}, "values": {"conductivity_W_per_m_K": null}, "ground_state": {"method": "r²SCAN+rVV10", "program": "dft", "energy_above_hull_meV_per_atom": 0, "magnetic_order": "none"}, "notes_on_the_results": {"notes": ["The conductivity isn't settled, since in displacements as large as thermal motion's at 300 K the cubic forces are 30.7% of the harmonic ones, and we trust force constants of the lattice at rest only up to 30%. The fitted force constants give no imaginary phonon.", "Its phonons' widths are on average 9.5% of their frequencies, where we trust this perturbation theory only up to 8%. The solution itself came to 0.34 W/(m K), as a mean over directions. That and the figures below may be far off, and count as no values. In our tests, crystals that were too anharmonic mostly came out at 0.4 to 0.9 times their measured conductivities, but CuI at 4 times. The force constants were fitted to the forces in 62 randomly displaced supercells, with Born charges found by perturbation theory with r²SCAN.", "By direction, the solution came to 0.31 W/(m K) in the plane of a and b, and 0.38 along c.", "The heat capacity is 1.30 MJ/(m³ K). In displacements as large as classical thermal motion's, the cubic forces are 31% of the harmonic ones. The strongest bonds set that figure, which says little of a loosely held atom. Over all the modes, most of which carry little heat, the phonons' widths are on average 9.5% of their frequencies. Four-phonon collisions make 23% of the scattering of those that carry the heat.", "Half of the heat is carried by phonons below 21 cm⁻¹, and nine tenths below 201, in a spectrum that reaches 229 and whose widest gap runs from 109 to 174. Half is carried by free paths of over 2.8 nm, in modes that hold 3.1% of the heat capacity. Half is carried by phonons that are faster than 0.99 km/s, and half by those that live longer than 3.8 ps. These medians follow whichever modes still carry the heat, so more scattering can raise them.", "By frequency, in steps of 25 cm⁻¹ from zero, the shares of the heat are 57, 16, 4, 4, 0, 0, 0, 9 and 10%. By branch, counted from the lowest at each wavevector, the first 6 carry 15, 18, 13, 8, 4 and 1%, and the other 60 together 41%.", "These are the 8 modes with the largest shares of the heat on this mesh of 343 wavevectors, each with its number of equivalent wavevectors, its frequency, speed and lifetime, and their joint share: branch 2 at q = (1/7, 0, 0), ×4, 7 cm⁻¹, 1.2 km/s, 45 ps, 4.4%; branch 3 at q = (1/7, 0, 0), ×4, 11 cm⁻¹, 2.0 km/s, 15 ps, 3.7%; branch 1 at q = (1/7, 0, 1/7), ×8, 9 cm⁻¹, 1.1 km/s, 22 ps, 2.9%; branch 2 at q = (1/7, 0, 1/7), ×8, 9 cm⁻¹, 1.2 km/s, 17 ps, 2.5%; branch 3 at q = (0, 0, 1/7), ×2, 12 cm⁻¹, 2.3 km/s, 15 ps, 2.2%; branch 3 at q = (1/7, 0, 1/7), ×8, 16 cm⁻¹, 1.7 km/s, 6.8 ps, 2.0%; branch 4 at q = (1/7, 1/7, 0), ×4, 16 cm⁻¹, 1.9 km/s, 8.9 ps, 1.7%; branch 1 at q = (1/7, 0, 0), ×4, 6 cm⁻¹, 1.1 km/s, 20 ps, 1.6%. The modes nearest Γ also stand for the longer waves that the mesh misses, so their shares, and those of the lowest frequencies, depend on the mesh. The four-phonon rates are sampled at random, so the lifetime and share of a mode that is scattered mostly that way can be far off.", "It would be 22% higher without four-phonon scattering, the same with one isotope of each element, and the same by relaxation times, which treat every collision as resisting the flow. Tunnelling between modes gives 38% of it, or 0.13 W/(m K), which is left out of the shares of the heat above. Our own correction for the longest sound waves, which phono3py's mesh samples poorly, gives 7% of the conductivity. In grains of 100 nm, whose walls scatter every phonon, it is 0.32 W/(m K), or 94% as much. That includes 0.13 W/(m K) of tunnelling, which was calculated again with the walls' scattering added to the modes' widths. Of the heat in those grains, tunnelling aside, half is carried below 23 cm⁻¹ and nine tenths below 204, and the lowest three branches carry 42%. With tunnelling, the conductivity within such a grain is 0.30 W/(m K) along a, 0.30 along b and 0.36 along c. Tunnelling isn't calculated again for the mean values without four-phonon scattering and with one isotope of each element, but is held at 0.13 W/(m K).", "By the fitted force constants, the lowest optical mode at Γ is 15 cm⁻¹, with 74% of its kinetic energy on Tl (59% on Tl1 and 15% on Tl2) and 26% on Br; and the lowest mode of the waves that double the cell, at M, is 9 cm⁻¹, with 71% of its kinetic energy on Tl (54% on Tl1 and 18% on Tl2) and 29% on Br. Under 40 cm⁻¹ the fit can be off by tens of cm⁻¹, and can hide a weak instability. A mode can be low because its atoms are heavy, so these shares needn't show which atom is held most loosely.", "At 300 K its phonons are strongly damped. Heat then also shifts their frequencies, which is left out, and can change the value by a third or more.", "A separate calculation of its harmonic spectrum, by frozen waves, found no imaginary mode at its own wavevectors."]}, "run_times": {"this_property": ["Drawing of randomly displaced supercells: 2 s on 4 vCPUs (AMD EPYC).", "r²SCAN+rVV10 single point, 66 runs: from 13 s (88 atoms, 2 k-points) to 73 s (110 atoms, 2×2×2 k-mesh) on 16 vCPUs (AMD EPYC), summing to 30 min.", "r²SCAN DFPT permittivity and Born charges with their ground state (22 atoms, 36 k-points, 5×5×5 k-mesh for the density and further k-points of its own for the field's response): 1.9 min on 16 vCPUs (AMD EPYC).", "phono3py and FourPhonon, phonon Boltzmann transport with three-phonon scattering and randomly sampled four-phonon processes, after a fit of force constants to given forces (22 atoms, 343 three-phonon q-points): 3.0 min on 16 vCPUs (AMD EPYC).", "Together these used 9.2 vCPU-hours."]}}